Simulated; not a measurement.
{"formula": "Y2Pt2Bi", "space_group": "P4/mbm", "property": "Bader charges", "method": {"name": "r²SCAN, with Bader's analysis of the density", "program": "our DFT code", "known_error": "In our tests on over 100 crystals, our DFT code's and VASP's mean charges of an element differed by 0.01 e in the median, and by about 0.3 e at most, in perchlorates, where our DFT code's match a calculation with all the electrons."}, "notes": ["A Bader charge is not an oxidation state: in a salt it's usually smaller, and in an alloy it also counts how the atoms share the space.", "Our own script averages the atoms' charges, and gives any maximum of the density on a bond between two like atoms of a non-metal or metalloid to those atoms.", "Electrons between the atoms, as in an electride, count as an atom's unless the density has a maximum there.", "The values leave out spin–orbit coupling."], "values": {"mean_charges_e": {"Y": 1.77, "Pt": -1.56, "Bi": -0.43}, "mean_basin_volumes_Å3": {"Y": 14.8, "Pt": 26.8, "Bi": 30.6}}, "structure": {"cell": {"a": 7.962, "c": 3.588}, "sites": [["Y", "4g", 0.1679, 0.6679, 0], ["Pt", "4h", 0.3747, 0.8747, 0.5], ["Bi", "2b", 0, 0, 0.5]], "relaxed_in": "r²SCAN", "starting_structure": "a calculated one from the Alexandria database"}, "ground_state": {"method": "r²SCAN", "program": "our DFT code", "energy_above_hull_meV_per_atom": 79, "magnetic_order": "none"}, "run_times": {"this_property": ["Our DFT code, r²SCAN single point with Bader charges (10 atoms, 400 k-points): 24 s on 4 vCPUs (AMD EPYC)."]}}